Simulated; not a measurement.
{"formula": "Mg3AgZn8", "space_group": "R3m", "property": "Bader charges", "method": {"name": "r²SCAN, with Bader's analysis of the density", "program": "our DFT code", "known_error": "In our tests on over 100 crystals, our DFT code's and VASP's mean charges of an element differed by 0.01 e in the median, and by about 0.3 e at most, in perchlorates, where our DFT code's match a calculation with all the electrons."}, "notes": ["Sites are numbered by element in the order of the structure's list, and are given only where an element's atoms differ by 0.05 e or more.", "A Bader charge is not an oxidation state: in a salt it's usually smaller, and in an alloy it also counts how the atoms share the space.", "Our own script averages the atoms' charges, and gives any maximum of the density on a bond between two like atoms of a non-metal or metalloid to those atoms.", "Electrons between the atoms, as in an electride, count as an atom's unless the density has a maximum there."], "values": {"mean_charges_e": {"Mg": 1.57, "Ag": -0.43, "Zn": -0.54}, "charges_of_unlike_sites_e": {"Zn1": -0.26, "Zn2": -0.82, "Zn3": -0.61, "Zn4": -0.46}, "mean_basin_volumes_Å3": {"Mg": 6.4, "Ag": 21.4, "Zn": 18.5}}, "structure": {"cell": {"a": 5.109, "c": 25.036}, "sites": [["Mg", "3a", 0, 0, 0], ["Mg", "3a", 0, 0, 0.1261], ["Mg", "3a", 0, 0, 0.5038], ["Ag", "3a", 0, 0, 0.6271], ["Zn", "3a", 0, 0, 0.3141], ["Zn", "3a", 0, 0, 0.8142], ["Zn", "9b", 0.1667, 0.8333, 0.3972], ["Zn", "9b", 0.1667, 0.8333, 0.8978]], "relaxed_in": "r²SCAN", "starting_structure": "a calculated one from the Alexandria database"}, "ground_state": {"method": "r²SCAN", "program": "our DFT code", "energy_above_hull_meV_per_atom": 2, "magnetic_order": "none"}, "run_times": {"this_property": ["Our DFT code, r²SCAN single point with Bader charges (12 atoms, 500 k-points): 51 s on 4 vCPUs (Intel Xeon)."]}}